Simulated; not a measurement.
{"defect": "one of the stack's own Ge–Ge bonds", "passivant": "H", "place": "0.0 Å into the Ge from interface 1, Ge(001) under GeO₂", "stack": "GeO₂ on Ge(001) (model 2)", "series": ["the passivants of one bond (at Ge2–Ge106, one of the stack's own Ge–Ge bonds) in a stack of GeO₂ on Ge(001) (model 2), by the passivant"], "model": "The clean cell has 192 atoms and is 11.4 × 11.4 Å in the plane. It repeats 18 Å of Ge and 10 Å of amorphous GeO₂, with no vacuum. In the plane the Ge has r²SCAN's lattice constant (a = 5.677 Å). The film is one small, fully bonded network of about 3.7 g/cm³, which stands in for the glass. The channel's atoms with one, two and three bonds to O number 3, 6 and 1 at interface 1, and 3, 3 and 4 at interface 2. The cell is one of 48 networks that were annealed by switching bonds under a model of springs, with four H atoms on chosen sorts of site. The learned potential PET-MAD relaxed the lowest, and r²SCAN chose among eight for a low energy, a clean gap, a small field in the channel and a usual density. The cell was aged until 47 anneals and pushes with PET-MAD proposed nothing that r²SCAN put 0.01 eV lower. r²SCAN then relaxed its atoms and its period. A real interface has many local structures, and this is only one.", "method": "Plane-wave PAW DFT in our DFT code, with waves that fade out about a cutoff of 510 eV and end at 561, the one k-point (¼, ¼, ¼) and 0.01 eV of Gaussian smearing. The meta-GGA r²SCAN and the screened hybrid HSE06 each relaxed all the atoms, at a fixed lattice. The learned potential PET-MAD, which knows no charge, relaxed 44 starts of the bare defect and 50 with the passivant, and proposed their forms. Rough neutral single points, and then the relaxed states' orbitals, suggested which charges could be stable with the Fermi level between about -1.6 and 2.0 eV on HSE06's scale below. No charge past ±4 was tried, nor past ±2 in a cell that differs from the clean one only by an O atom or an added H. r²SCAN relaxed the likeliest forms, and any that were built by rule, with the charge +2, +1 or 0 when bare and +1, 0 or −1 with the passivant. In each charge that the bare defect or the passivated one held, it also relaxed any new form among the lowest two that another learned potential found from those forms and 32 or more distortions. For the bare and the passivated defect that search had two rounds, whose starts and forms are counted together, repeats included. The second had more and other distortions, and handed up to twice as many forms to r²SCAN. HSE06 relaxed the lowest of them, and further starts. Each charge's lowest state was then solved again with a free spin and a search for lower electronic states. A charge counts only if it stays at the defect, and its periodic images are removed by this study's own solution of Komsa and Pasquarello's model for layered dielectrics. The single points are only of the charges that HSE06 holds. So small a cell can't show a shallow level. A layer's band edges are calculated apart, in the same functional on a k-mesh, and lined up by the potential at its inner atoms. They are the bulk material's, and lack a thin layer's confinement, though a monolayer's are those of the lone sheet. A crystal's have r²SCAN's shift from spin–orbit coupling, which nothing else has, and a glass's lie in the tails of its bands. No energy has vibrations or temperature.", "known_errors": "Against 10 measured activation energies of H₂'s reaction with dangling bonds and of the H's loss, with zero-point terms, HSE06 was 0.35 eV off on average (16% of their size). That missed our marks, but beat predicting no change between like cases. The others' mean misses were: HISS 0.36 eV (17%), r²SCAN 0.39 eV (18%). At the Si and Ge of a channel, its barriers counted from H₂ in the gas were on average 0.33 eV too low (21%), and its energies to free an H atom 0.48 eV too high (18%). Some of the measured barriers count from H₂ dissolved in the oxide, which could move that first error by 0.1 eV (6%) either way. Those are all in Si, SiGe, SiC or SiO₂, and no other material's, passivant's or step's energy was checked. r²SCAN's anharmonic X–H stretches were on average 2.6% from 12 measured ones, some of them on free surfaces. That failed our check, as it did no better between like cases than predicting no change. Against 10 measured levels of dangling bonds at Si and SiC under SiO₂, HSE06 was 0.58 eV off on average (28% of the gap). That failed our check, as it did no better between like cases than predicting no change. On Si its +1/0 levels were on average 0.31 eV too low (28%), and its 0/−1 levels 0.13 eV too high (12%). On SiC those of a C adatom over a second-layer C, which may not be the measured centre, were 2.01 eV too high (62%). Against 46 measured levels of main-group defects in bulk crystals, placed in the middle of such stacks' channels, HSE06 gave a value for 43, and was 0.13 eV off on average (7% of the gap). That missed our marks, but beat predicting no change between like cases. Against 24 measured levels of transition metals placed likewise, HSE06 was 0.18 eV off on average (13% of the gap). That passed our check. Against 9 measured levels in insulators, which are less surely assigned, HSE06 gave a value for 7, and was 0.54 eV off on average (8% of the insulator's calculated gap), mostly too low. That missed our marks, but beat predicting no change between like cases. Against 36 measured valence offsets at insulators, HSE06 was 0.73 eV off on average (36% of their size), mostly too low. That missed our marks, but beat predicting no change between like cases. HSE06's isotropic hyperfine couplings were a median of 22% from 9 measured ones. That missed our marks, but beat predicting no change between like cases. This stack's HSE06 barrier for holes from Ge into amorphous GeO₂, as a mean over its interfaces, is 0.71 eV (18%) under the median of 3 laboratories' measurements, which span 0.9 eV. A 4×4 k-mesh moved r²SCAN's formation energies of seven defects by up to 0.03 eV (about 1%) in a stack on Si that is 12 Å wide, and a Si vacancy's by 0.18 eV (about 5%) in one of 11 Å. The search for forms had one round unless the method says two, and it can miss a lower one, above all in a glass. After one round, a harder search put some charge over 0.1 eV lower in r²SCAN in 18 of 70 random defects, by 0.55 eV on average (19% of those formation energies) and up to 1.3. After two, a third round did so in 8 of 50 others, by 0.47 eV on average (23% of those formation energies) and up to 1.0. A state with fewer than two unpaired electrons had our DFT code's light search for lower electronic states, and its standard one lowered none of 180 such states. In 139 defects, VASP's r²SCAN levels on the same structures differed by 0.02 eV on average (0.8% of the first layer's HSE06 gap). In 73 cases drawn at random, a wider search from another seed found a passivated form over 0.1 eV lower in r²SCAN for 21, by up to 3.44 eV (74% of its binding energy). In 69 cases, VASP's r²SCAN binding energy on the same structures differed by 0.03 eV on average (0.5%).", "notes": ["In HSE06's charge +1 the passivant has left the defect's own atoms, and bonds to O134.", "The lone interstitial: In HSE06's charge +1 it brings the new bonds Ge51–H193 and Ge60–H193. In HSE06's charge −1 it brings the new bond Ge50–H193.", "Bare: Other charges were tried only in r²SCAN, which gave none that HSE06 took up. This cell can't show a shallow level.", "With the passivant: The defect may have further levels in its own layer's wider gap, since a charge whose orbital lies in the bands of Ge can't be kept on it here.", "With the passivant: At a level outside the gap of Ge, one of the two charges would in time give its carrier to those bands. It stays at the defect here, since this thin cell's gap is wider or its own atoms hold it."], "conventions": "Edges, levels and orbitals count from each functional's own valence edge of Ge, where that layer comes nearest to the bare defect, though a lone interstitial inside that layer counts from the edge at its own place. A built-in field makes that edge vary with depth, which moves any energy that changes the charge. A binding energy is what it takes to remove the passivant, and a reaction energy is negative where passivation gives energy off. An energy at an edge or at mid-gap has the Fermi level there in Ge, and each defect in its lowest held charge. Atoms keep their numbers in the clean stack, added ones follow those, and z runs across the layers. Each near atom is at its periodic image nearest the defect, so a bond may cross the cell's edge. An IAO charge is an atom's charge in our DFT code's intrinsic atomic orbitals.", "band_edges_eV": {"HSE06": {"Ge": {"valence": 0.0, "conduction": 0.67}, "amorphous GeO₂": {"valence": -3.23, "conduction": 1.95}}, "HISS": {"Ge": {"valence": 0.0, "conduction": 0.93}, "amorphous GeO₂": {"valence": -3.71, "conduction": 2.57}}, "TASK": {"Ge": {"valence": 0.0, "conduction": 0.73}, "amorphous GeO₂": {"valence": -2.81, "conduction": 2.42}}, "r²SCAN": {"Ge": {"valence": 0.0, "conduction": 0.26}, "amorphous GeO₂": {"valence": -2.55, "conduction": 1.39}}, "G₀W₀ from HSE06, in the bulk crystal, on HSE06's scale, with no like correction to the defect's levels": {"known_error": "G₀W₀'s edges aren't shown to be better than the hybrids'.", "Ge": {"valence": -0.51, "conduction": 0.27}}}, "binding_energy_eV": {"against a free H atom": {"with both in charge 0": {"HSE06": 0.89, "HISS": 0.82, "r²SCAN": 1.1}, "at the valence edge": {"HSE06": 2.63, "HISS": 2.74, "r²SCAN": 2.51}, "at mid-gap": {"HSE06": 2.3, "HISS": 2.28, "r²SCAN": 2.38}, "at the conduction edge": {"HSE06": 1.97, "HISS": 1.82, "r²SCAN": 2.24}}, "against interstitial H, as found at one place 8.6 Å into the Ge": {"at the valence edge, where HSE06 gives that the charge +1": {"HSE06": 1.65, "r²SCAN": 1.57}, "at mid-gap, where HSE06 gives that the charge +1": {"HSE06": 1.65, "r²SCAN": 1.57}, "at the conduction edge, where HSE06 gives that the charge −1": {"HSE06": 1.0, "r²SCAN": 1.39}}}, "reaction_energy_at_mid-gap_eV": {"exchanging atoms with H₂ molecules": {"HSE06": -0.03, "HISS": -0.02, "r²SCAN": -0.04}}, "effect on the gap of Ge": {"bare, it is neutral across the gap; with the passivant, it has the charge +1 across the gap, as a fixed charge or an ionised donor": ["HSE06", "HISS", "r²SCAN"], "bare, it is neutral across the gap; with the passivant, it has a deep level in the gap": ["TASK"]}, "lowest_held_charges_as_the_Fermi_level_rises_through_that_gap": {"bare": {"HSE06": ["0"], "HISS": ["0"], "TASK": ["0"], "r²SCAN": ["0"]}, "passivated": {"HSE06": ["+1"], "HISS": ["+1"], "TASK": ["+1", "−1"], "r²SCAN": ["+1"]}}, "charge_transition_levels_eV": {"bare": "No deep level was found.", "passivated": {"+1/0, which are never the lowest together in HSE06": {"HSE06": 1.74, "HISS": 1.92, "TASK": 1.22, "r²SCAN": 1.41}, "+1/−1": {"HSE06": 0.93, "HISS": 1.14, "TASK": 0.67, "r²SCAN": 0.68}, "0/−1, which are never the lowest together in HSE06": {"HSE06": 0.13, "HISS": 0.36, "TASK": 0.13, "r²SCAN": -0.04}}}, "agreement_of_the_functionals": {"spread_of_the_binding_energy_at_mid-gap": "0.10 eV, or 4% of HSE06's binding energy", "all_give_the_reaction_with_the_elements_one_sign": true}, "bare_at_mid-gap_in_HSE06": [{"charge": "0", "net_spin_moment_mu_B": 0, "atoms": [{"atom": "Ge2", "bonds_angstrom": {"O175": 1.794, "Ge8": 2.451, "Ge125": 2.514, "Ge106": 2.542}, "bond_angles_degrees": [100.3, 103.5, 109.1, 110.1, 110.1, 123.5], "iao_charge": 0.48, "iao_charge_in_the_clean_stack": 0.48}, {"atom": "Ge106", "bonds_angstrom": {"O134": 1.759, "O153": 1.788, "Ge97": 2.436, "Ge2": 2.542}, "bond_angles_degrees": [96.0, 104.0, 111.0, 112.6, 113.5, 119.8], "iao_charge": 0.88, "iao_charge_in_the_clean_stack": 0.88}], "distances_across_the_defect_angstrom": {"Ge2–Ge106": 2.54}, "largest_move_of_a_host_atom_angstrom": {"within 5 Å": 0.01, "beyond": 0.01}, "included_correction_for_periodic_images_eV": 0.0}], "passivated_in_HSE06": [{"charge": "+1", "net_spin_moment_mu_B": 0, "atoms": [{"atom": "H193", "bonds_angstrom": {"O134": 1.004}, "iao_charge": 0.4}, {"atom": "Ge2", "bonds_angstrom": {"O175": 1.785, "Ge8": 2.453, "Ge125": 2.542, "Ge106": 2.583}, "bond_angles_degrees": [100.8, 102.7, 107.7, 109.7, 112.5, 123.2], "iao_charge": 0.5, "iao_charge_in_the_clean_stack": 0.48}, {"atom": "Ge106", "bonds_angstrom": {"O153": 1.771, "O134": 1.915, "Ge97": 2.436, "Ge2": 2.583}, "bond_angles_degrees": [100.3, 100.3, 102.3, 114.6, 117.6, 118.8], "iao_charge": 0.8, "iao_charge_in_the_clean_stack": 0.88}], "distances_across_the_defect_angstrom": {"Ge2–Ge106": 2.58}, "new_bonds_angstrom": {"O134–H193": 1.0}, "largest_move_of_a_host_atom_angstrom": {"within 5 Å": 0.59, "beyond": 0.22}, "included_correction_for_periodic_images_eV": 0.09, "near_atoms_angstrom": {"Ge106": [-0.88, 0.81, 0.38], "Ge2": [0.6, -1.05, -0.63], "O153": [-0.1, 2.17, 1.21], "O175": [1.16, -2.22, 0.59], "O134": [-2.22, 0.29, 1.63], "Ge125": [2.19, 0.33, -2.07], "Ge97": [-2.24, 2.02, -1.24], "O135": [2.15, 1.06, 2.29], "Ge8": [-0.74, -2.45, -2.14], "Ge110": [1.57, 2.54, 1.58], "H193": [-3.16, 0.28, 1.27], "O172": [2.5, 2.87, 0.15], "Ge90": [-0.61, 3.35, -2.39], "O133": [3.99, -0.72, 1.03], "Ge91": [-2.32, 0.26, 3.49], "Ge122": [1.91, -3.79, 0.86], "H98": [0.2, 4.16, -1.38], "O139": [-1.63, 1.81, 3.83], "O157": [-3.39, 3.11, -0.43], "Ge84": [0.72, -3.78, -3.6], "O184": [3.71, -3.67, -1.79]}}, {"charge": "0", "net_spin_moment_mu_B": 1, "atoms": [{"atom": "H193", "bonds_angstrom": {"Ge106": 1.653, "Ge2": 1.806}, "bond_angles_degrees": [162.5], "iao_charge": -0.11}, {"atom": "Ge2", "bonds_angstrom": {"O175": 1.769, "H193": 1.806, "Ge8": 2.443, "Ge125": 2.524}, "bond_angles_degrees": [93.7, 100.3, 108.5, 110.8, 111.2, 131.7], "iao_charge": 0.58, "iao_charge_in_the_clean_stack": 0.48}, {"atom": "Ge106", "bonds_angstrom": {"H193": 1.653, "O134": 1.746, "O153": 1.773, "Ge97": 2.392}, "bond_angles_degrees": [100.9, 107.5, 109.5, 110.1, 112.7, 116.2], "iao_charge": 0.98, "iao_charge_in_the_clean_stack": 0.88}], "distances_across_the_defect_angstrom": {"Ge2–Ge106": 3.42}, "new_bonds_angstrom": {"Ge2–H193": 1.81, "Ge106–H193": 1.65}, "broken_bonds_angstrom": {"Ge2–Ge106": 3.42}, "largest_move_of_a_host_atom_angstrom": {"within 5 Å": 0.52, "beyond": 0.27}, "hirshfeld_spins": {"Ge2": 0.23, "Ge106": 0.14, "Ge125": 0.07, "Ge8": 0.05}, "hyperfine_couplings_MHz": [{"atom": "Ge2", "isotope": "Ge-73", "isotropic": -295.0, "principal_values": [-317.1, -284.7, -283.2]}, {"atom": "Ge106", "isotope": "Ge-73", "isotropic": -128.9, "principal_values": [-147.1, -120.2, -119.5]}, {"atom": "H193", "isotope": "H-1", "isotropic": -60.9, "principal_values": [-79.1, -78.9, -24.7]}, {"atom": "Ge97", "isotope": "Ge-73", "isotropic": -52.5, "principal_values": [-57.5, -50.2, -49.8]}], "localised_orbitals": [{"eV": 0.45, "spin": "up", "filling": 1.0, "share_on_the_near_atoms": 0.67, "largest_shares": {"Ge2": 0.16, "H193": 0.11, "Ge106": 0.09, "Ge125": 0.07}}], "included_correction_for_periodic_images_eV": 0.0}, {"charge": "−1", "net_spin_moment_mu_B": 0, "atoms": [{"atom": "H193", "bonds_angstrom": {"Ge2": 1.545}, "iao_charge": -0.08}, {"atom": "Ge2", "bonds_angstrom": {"H193": 1.545, "O175": 1.899, "Ge106": 2.519, "Ge125": 2.548, "Ge8": 2.552}, "iao_charge": 0.39, "iao_charge_in_the_clean_stack": 0.48}, {"atom": "Ge106", "bonds_angstrom": {"O134": 1.78, "O153": 1.798, "Ge97": 2.445, "Ge2": 2.519}, "bond_angles_degrees": [102.3, 104.9, 106.6, 109.7, 112.2, 120.8], "iao_charge": 0.83, "iao_charge_in_the_clean_stack": 0.88}], "distances_across_the_defect_angstrom": {"Ge2–Ge106": 2.52}, "new_bonds_angstrom": {"Ge2–H193": 1.54}, "largest_move_of_a_host_atom_angstrom": {"within 5 Å": 0.78, "beyond": 0.89}, "included_correction_for_periodic_images_eV": 0.03}], "hydrogen's_vibrations_in_r²SCAN": {"charge": "+1", "stretches_with_only_that_bond's_atoms_moving_per_cm": [{"bond": "O134–H193", "length_angstrom": 1.006, "with_H": {"harmonic": 2937}, "with_D": {"harmonic": 2138}}], "harmonic_modes_of_its_H_with_all_other_atoms_held_per_cm": [761, 1287, 2844], "their_zero_point_energy_eV": {"H": 0.303, "D": 0.215}}, "higher_forms_with_the_passivant": {"charge +1": {"r²SCAN": [{"eV_higher": 0.06, "net_spin_moment_mu_B": 0, "new_bonds_angstrom": {"O134–H193": 1.0}}, {"eV_higher": 0.28, "net_spin_moment_mu_B": 0, "new_bonds_angstrom": {"O153–H193": 0.99}}, {"eV_higher": 0.38, "net_spin_moment_mu_B": 0, "new_bonds_angstrom": {"O175–H193": 1.02}}, {"eV_higher": 0.46, "net_spin_moment_mu_B": 0, "new_bonds_angstrom": {"O139–H193": 0.99}}, {"eV_higher": 0.8, "net_spin_moment_mu_B": 0, "new_bonds_angstrom": {"Ge2–H193": 1.56, "Ge106–O139": 1.94}, "broken_bonds_angstrom": {"Ge2–Ge106": 3.75}}, {"eV_higher": 0.96, "net_spin_moment_mu_B": 0, "new_bonds_angstrom": {"Ge2–H193": 1.73, "Ge106–H193": 1.71}, "broken_bonds_angstrom": {"Ge2–Ge106": 3.42}}, {"eV_higher": 1.18, "net_spin_moment_mu_B": 0, "new_bonds_angstrom": {"Ge2–H193": 1.72, "Ge125–H193": 1.69}, "broken_bonds_angstrom": {"Ge2–Ge125": 3.35}}, {"eV_higher": 1.22, "net_spin_moment_mu_B": 0, "new_bonds_angstrom": {"Ge82–H193": 1.72, "Ge125–H193": 1.71}, "broken_bonds_angstrom": {"Ge82–Ge125": 3.39}}, {"eV_higher": 1.66, "net_spin_moment_mu_B": 0, "new_bonds_angstrom": {"Ge2–O133": 2.22, "Ge8–H193": 1.55, "Ge106–O139": 1.9}, "broken_bonds_angstrom": {"Ge2–Ge8": 3.69, "Ge2–Ge106": 3.8}}, {"eV_higher": 2.13, "net_spin_moment_mu_B": 0, "new_bonds_angstrom": {"Ge2–H193": 1.52, "Ge8–O175": 2.06}, "broken_bonds_angstrom": {"Ge2–Ge8": 3.19}}]}, "charge 0": {"HSE06": [{"eV_higher": 0.05, "net_spin_moment_mu_B": 1, "new_bonds_angstrom": {"Ge106–H193": 1.54}, "broken_bonds_angstrom": {"Ge2–Ge106": 3.94}}, {"eV_higher": 0.1, "net_spin_moment_mu_B": 1, "new_bonds_angstrom": {"Ge2–H193": 1.54}, "broken_bonds_angstrom": {"Ge2–Ge106": 3.15}}], "r²SCAN": [{"eV_higher": 0.12, "net_spin_moment_mu_B": 1, "new_bonds_angstrom": {"Ge106–H193": 1.55}, "broken_bonds_angstrom": {"Ge2–Ge106": 3.92}}, {"eV_higher": 0.17, "net_spin_moment_mu_B": 1, "new_bonds_angstrom": {"Ge2–H193": 1.54}, "broken_bonds_angstrom": {"Ge2–Ge106": 3.13}}, {"eV_higher": 0.55, "net_spin_moment_mu_B": 1, "new_bonds_angstrom": {"Ge125–H193": 1.64}}]}, "charge −1": {"HSE06": [{"eV_higher": 0.16, "net_spin_moment_mu_B": 0, "new_bonds_angstrom": {"Ge106–H193": 1.55}, "broken_bonds_angstrom": {"Ge2–Ge106": 3.34}}], "r²SCAN": [{"eV_higher": 0.19, "net_spin_moment_mu_B": 0, "new_bonds_angstrom": {"Ge106–H193": 1.54}, "broken_bonds_angstrom": {"Ge2–Ge106": 3.37}}, {"eV_higher": 0.35, "net_spin_moment_mu_B": 0, "new_bonds_angstrom": {"Ge106–H193": 1.53}, "broken_bonds_angstrom": {"Ge2–Ge106": 4.27}}, {"eV_higher": 0.58, "net_spin_moment_mu_B": 0, "new_bonds_angstrom": {"Ge125–H193": 1.71}}, {"eV_higher": 0.65, "net_spin_moment_mu_B": 0, "new_bonds_angstrom": {"Ge106–H193": 1.57}, "broken_bonds_angstrom": {"Ge2–Ge106": 3.31, "Ge2–Ge125": 3.77}}]}}, "run_times": ["r²SCAN relaxation in our DFT code, 43 runs (192 to 193 atoms): 68 to 2,062 s each on 16 vCPUs (AMD EPYC, AMD EPYC 9755, Intel Xeon, Intel Xeon 6975P-C).", "search of the defect's forms with the learned potential PET-MAD, 6 runs (192 to 193 atoms): 174 to 411 s each on 16 vCPUs (AMD EPYC, Intel Xeon).", "r²SCAN single point with a search for lower states in our DFT code, 5 runs (192 to 193 atoms): 164 to 675 s each on 16 vCPUs (AMD EPYC, Intel Xeon, Intel Xeon 6975P-C).", "r²SCAN rough single points on the proposed forms in our DFT code, 13 runs (192 to 193 atoms): 61 to 243 s each on 16 vCPUs (AMD EPYC, AMD EPYC 9755, Intel Xeon).", "relaxations with a learned potential, and not DFT, 15 runs (192 to 193 atoms): 5 to 17 s each on one shared H100.", "HSE06 relaxation in our DFT code, 8 runs (192 to 193 atoms): 273 to 1,228 s each on 32 vCPUs (AMD EPYC, AMD EPYC 9755, Intel Xeon).", "HSE06 single point with a search for lower states in our DFT code (192 atoms): 41 s on one H200.", "HSE06 single point with a search for lower states in our DFT code, 4 runs (192 to 193 atoms): 791 to 1,729 s each on 32 vCPUs (AMD EPYC, Intel Xeon).", "HISS single point with a search for lower states in our DFT code, 4 runs (192 to 193 atoms): 55 to 59 s each on one H100.", "HISS single point with a search for lower states in our DFT code (192 atoms): 61 s on one H200.", "TASK single point with a search for lower states in our DFT code, 4 runs (192 to 193 atoms): 13 to 16 s each on one H100.", "TASK single point with a search for lower states in our DFT code (192 atoms): 150 s on 16 vCPUs (AMD EPYC).", "r²SCAN relaxation in our DFT code, 29 runs (192 to 193 atoms): 12 to 35 s each on one H100.", "r²SCAN single point with a search for lower states in our DFT code, 4 runs (193 atoms): 13 to 16 s each on one H100.", "HSE06 relaxation in our DFT code, 6 runs (193 atoms): 18 to 67 s each on one H100.", "HSE06 single point with a search for lower states in our DFT code, 3 runs (193 atoms): 42 to 47 s each on one H100.", "r²SCAN displacements of hydrogen in our DFT code (193 atoms): 1,083 s on 16 vCPUs (AMD EPYC 9755)."]}